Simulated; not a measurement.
{"formula": "AuCd", "space_group": "Pmma", "property": "Seebeck coefficient against doping and temperature", "of": {"carriers": "electrons"}, "method": {"name": "Boltzmann equation at a constant relaxation time, on r²SCAN's bands with spin–orbit coupling", "program": "The DFT code and BoltzTraP2 26.3.1", "known_error": "In our tests on six undoped semimetals at 300 K, it had the wrong sign in four, and missed the measured coefficients by 9 to 177 μV/K. In later tests with the DFT code on ScAs and WSi₂, whose bands overlap by over 1 eV, it had the right signs, and missed their small coefficients by up to 7 μV/K. Our only test on a doped crystal whose bands overlap by over 0.1 eV in r²SCAN was Cu₃SbSe₄, which is really a semiconductor, and there it missed measured coefficients by up to 340 μV/K."}, "notes": ["Each mass is that of one parabolic band with as many electrons and the same conductivity or Seebeck coefficient. Those are of the electrons alone, and count the undoped crystal's own among them.", "The values without an axis are for grains of all orientations side by side.", "While one sign of carrier conducts, the coefficient depends on how the relaxation time changes with energy, and not on its length. The second set of values has scattering in proportion to the density of states, which in doped crystals missed measurements by more, nearly always falling short, and sometimes had the wrong sign. Among undoped semimetals it had the measured sign in CoSi, NbP, NbAs, TaAs and ScAs, but on r²SCAN's bands not in Fe₂VAl.", "Doping only moves the Fermi level in the static crystal's bands, which is crude at 10²¹ per cm³. Phonon drag and polarons are left out, and whether the crystal can be so doped or so heated isn't calculated."], "caution": "Some of these results are doubtful; see the notes after them.", "structure": {"cell": {"a": 4.764, "b": 3.232, "c": 4.888}, "sites": [["Au", "2e", 0.25, 0, 0.1994], ["Cd", "2f", 0.25, 0.5, 0.7048]], "relaxed_in": "r²SCAN", "starting_structure": "a measured one from the Crystallography Open Database"}, "values": {"seebeck_coefficient_microvolt_per_K": null}, "ground_state": {"method": "r²SCAN", "program": "dft", "energy_above_hull_meV_per_atom": 0, "magnetic_order": "none"}, "notes_on_the_results": {"notes": ["The interpolation misses further points by about 52 meV and puts a band edge 71 meV beyond every calculated level, which is more than our check allows. So the figures are only a guide, and aren't counted as this crystal's values.", "The undoped crystal's own electrons and holes change the coefficient by 10 μV/K or more up to 10²¹ per cm³ at 300 K, up to 10²¹ at 600 K and up to 10²¹ at 900 K, and the second set's often at heavier doping and lower temperature too. Those values hang on the overlap, and on giving electrons and holes the same relaxation time. r²SCAN can close a real gap.", "The bands have an overlap of 5.36 eV, against an overlap of 5.41 eV without spin–orbit coupling. A narrow gap or an overlap can change much with the method, and these results with it.", "Within 0.3 eV of their bottom, the conduction bands have minima at the zone-boundary point k = (0.5, 0, 0.5) (one valley). Here k is in the reciprocal axes of the conventional cell. Valleys with a barrier of under 15 meV between them count as one.", "BoltzTraP2 interpolated the bands from 634 k-points that symmetry leaves distinct, and misses further points in and around the overlap by about 52 meV.", "If the real crystal has a gap, even HSE06 may leave it too narrow or closed, since the structure was relaxed without one, which can move the bonds that set it.", "The undoped values hang on the overlap, and the coefficient above all on the assumption that electrons and holes have the same relaxation time.", "The highest power factor is sought among the dopings of 10¹⁷ to 10²¹ per cm³ that give the coefficient the carriers' own sign, and leave the Fermi level within 0.5 eV of the overlap. At 300, 600 and 900 K it is still rising at one of those limits. At 300, 600 and 900 K its coefficient is under 100 μV/K in size, so the carriers' own conduction of heat would leave a poor thermoelectric."]}, "run_times": {"this_property": ["r²SCAN+SOC single point with band energies, 3 runs (4 atoms, 648 k-points): from 14 s (bands at 100 k-points) to 20 s (bands at 274 k-points) on 16 vCPUs (AMD EPYC), summing to 52 s.", "BoltzTraP2, band interpolation and Boltzmann transport (4 atoms, 11 bands, 634 irreducible k-points): 12 s on 4 vCPUs (Intel Xeon).", "BoltzTraP2, band interpolation and search for valleys (4 atoms, 11 bands, 634 irreducible k-points): 6 s on 4 vCPUs (Intel Xeon).", "Together these used 15 vCPU-minutes."]}}